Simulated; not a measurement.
{"formula": "Ba6IrCu", "space_group": "R-3", "property": "magnetic ground state among collinear orders", "method": {"name": "r²SCAN", "program": "dft", "known_error": "On metals with no moment on V to Ni or in an f shell in our tests, it told rightly whether a magnet has a net moment or is an antiferromagnet in 4 of 7, gave moments to 7 of 18 that have no magnetic order, and made weak magnets' moments several times too large. Its competing phases and elements may have used any of our builds. Put on one zero, their energies agreed within 0.13 meV per atom in nine of ten, but about one magnetic run in fifty ended in another state."}, "notes": ["The moments are spins alone, and a site's is that within a sphere whose radius is about 0.4 of its atom's shortest bond.", "The values with spin–orbit coupling rest on a further run, with no atom moved and the spins started along c. All the others leave it out."], "caution": "Some of these results are doubtful; see the notes after them.", "structure": {"cell": {"a": 7.87, "c": 22.519}, "sites": [["Ba", "18f", 0.0071, 0.3189, 0.0795], ["Ir", "3a", 0, 0, 0], ["Cu", "3b", 0, 0, 0.5]], "relaxed_in": "r²SCAN", "starting_structure": "a calculated one from the Alexandria database"}, "values": {"magnetic_order": "ferromagnetic", "kind_of_order_is_decided_in_this_method": false, "net_moment_μB_per_formula_unit": 0.63, "magnetisation_T": 0.018, "site_moments_μB": {"Ir": 0.03, "Cu": -0.04}, "spin_polarisation_at_fermi_level_percent": -12, "with_spin_orbit": {"net_spin_moment_μB_per_formula_unit": 0.74}, "without_it_on_the_same_k_points": {"net_spin_moment_μB_per_formula_unit": 0.68}, "list_of_orders": [{"order": "parallel spins", "energy_meV_per_magnetic_atom": 0}, {"order": "no moments", "energy_meV_per_magnetic_atom": 23}]}, "ground_state": {"method": "r²SCAN", "program": "dft", "energy_above_hull_meV_per_atom": 50}, "notes_on_the_results": {"notes": ["By their coarse meshes of k-points, the list's energies can be several meV off.", "The polarisation is averaged over about 0.1 eV, and is negative since it favours the minority spin.", "The magnetic order is undecided, since no order with opposed spins was tried. The values are for parallel spins. DFT often gives a metal weak moments that the real one lacks, so this one's may not be real.", "This is the lowest state found from two collinear starts. The list's distances and energies, per Ir or Cu atom, are from rougher runs with fewer k-points, on the structure relaxed from parallel spins. With the two compared states relaxed and with the full k-points, the best other state lies 18.6 meV per Ir or Cu atom higher. Most of the moment lies outside the spheres of the atoms that count as magnetic, so these energies aren't couplings between those atoms' spins."]}}